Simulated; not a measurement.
{"formula": "K4PdP2S8", "space_group": "P-1", "property": "pair of antisites", "of": {"defect": "K and Pd on each other's sites", "ends_as": "another defect, in which an exchanged atom lies far from the site that it was given", "charge": 0}, "method": {"name": "r²SCAN+rVV10 supercell, relaxed in a fixed cell", "program": "dft", "known_error": "It wasn't checked against measurement; in our tests larger cells changed it by up to 0.52 eV, and may change it by more where the two atoms aren't neighbours or leave their sites."}, "notes": ["Two nearby atoms of unlike elements, from among K and Pd, were exchanged in a supercell of 60 atoms that repeats every 12.0 Å, and all atoms were relaxed in the fixed cell.", "Only the neutral defect was calculated, though in a crystal with a gap a charged one may cost less.", "An element's sites are numbered in the order in which the structure lists them.", "The remaining notes are on the crystal's structure and ground state.", "The gap in r²SCAN+rVV10 is typically 20 to 30% too narrow, by our tests."], "caution": "Some of these results are doubtful; see the notes after them.", "values": {"energy_to_exchange_two_nearby_atoms_eV": 1.93}, "structure": {"cell": {"a": 6.335, "b": 6.812, "c": 8.939, "alpha": 88.46, "beta": 81.84, "gamma": 84.4}, "sites": [["K", "2i", 0.2486, 0.7848, 0.5289], ["K", "2i", 0.2962, 0.3341, 0.1409], ["Pd", "1a", 0, 0, 0], ["P", "2i", 0.1728, 0.2719, 0.7371], ["S", "2i", 0.1369, 0.8074, 0.1923], ["S", "2i", 0.2177, 0.533, 0.8214], ["S", "2i", 0.2446, 0.2629, 0.5098], ["S", "2i", 0.3289, 0.041, 0.8492]], "relaxed_in": "r²SCAN+rVV10", "starting_structure": "a calculated one from the Materials Project"}, "ground_state": {"method": "r²SCAN+rVV10", "program": "dft", "energy_above_hull_meV_per_atom": 0, "magnetic_order": "none"}, "notes_on_the_results": {"notes": ["The cheapest pair that stays exchanged is K2–Pd (4.94 Å), whose exchange takes 1.93 eV.", "The exchanged Pd ends 2.4 Å from the site that it was given, so the energy is that of what the swap turns into, and not of a plain pair of antisites. The distances that shorten by 0.4 Å or more, to under 3.6 Å, are 1 K–Pd from 5.12 to 3.13 Å, 3 Pd–S from 3.26 to 2.33 Å, 1 Pd–S from 4.51 to 2.38 Å, 1 K–S from 3.66 to 3.14 Å, 1 K–S from 3.82 to 3.33 Å, 1 K–S from 4.22 to 3.33 Å and 2 more, which may include new bonds. In all, 1 Pd, 1 K and 3 S move by 0.6 to 2.4 Å.", "The crystal's gap in r²SCAN+rVV10 is 1.90 eV, and the swap leaves no level deep in it, and no free electrons or holes. Its empty levels lie down to about 0.2 eV under the conduction band, and its filled levels lie up to about 0.1 eV above the valence band.", "One K lies 7.1 Å away, about as far as the supercell reaches, yet its bond to one S, which is 4.5 Å from the defect, goes from 3.18 to 3.40 Å. So the distortion may be that of the defect and its copies together, and a lone one's may differ. A learned potential (PET-OMat) gave DFT its first guesses, and found no other low minimum by pushing the atoms around this pair, leaving aside any in which it goes back. Also relaxed: K1–Pd (4.51 Å), 0.53 eV higher; K2–Pd (4.82 Å), 0.97 eV higher. K2–Pd (3.46 Å) doesn't count, since on relaxing one of the two atoms goes back to its own site."]}, "run_times": {"this_property": ["The learned potential PET-OMat, relaxations of a supercell with an antisite pair, 2 runs (60 atoms, 2 defect positions): 70 to 74 s each on 16 vCPUs (AMD EPYC).", "r²SCAN+rVV10 relaxation in a fixed cell, 6 runs (60 atoms, 8 k-points): from 38 s (7 steps) to 96 s (16 steps) on 16 vCPUs (AMD EPYC), summing to 5.4 min.", "r²SCAN+rVV10 single point, 11 runs: from 10 s (15 atoms, 48 k-points) to 75 s (60 atoms, 8 k-points, spin-polarised) on 16 vCPUs (AMD EPYC), summing to 6.9 min.", "r²SCAN+rVV10 single point (15 atoms, 32 k-points): 15 s on 4 vCPUs (AMD EPYC).", "Together these used 3.9 vCPU-hours.", "Its runs, timed or not, include those on the perfect crystal."]}}